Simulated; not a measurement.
{"formula": "SrBiCoRuO6", "space_group": "Pc", "property": "Bader charges", "method": {"name": "r²SCAN+U (U = 2.3 eV on Co), with Bader's analysis of the density", "program": "our DFT code", "known_error": "In our tests on over 100 crystals, our DFT code's and VASP's mean charges of an element differed by 0.01 e in the median, and by about 0.3 e at most, in perchlorates, where our DFT code's match a calculation with all the electrons."}, "notes": ["Sites are numbered by element in the order of the structure's list, and are given only where an element's atoms differ by 0.05 e or more.", "A Bader charge is not an oxidation state: in a salt it's usually smaller, and in an alloy it also counts how the atoms share the space.", "Our own script averages the atoms' charges, and gives any maximum of the density on a bond between two like atoms of a non-metal or metalloid to those atoms.", "The values leave out spin–orbit coupling.", "The remaining notes are on the crystal's structure and ground state.", "The magnetic orders were compared without spin–orbit coupling, which is strong on Ru, and can change which is lowest.", "r²SCAN+U can choose the wrong magnetic order, or give one to a crystal that really has none."], "caution": "The crystal's structure or ground state is in some doubt; see the notes after the results.", "values": {"mean_charges_e": {"Sr": 1.64, "Bi": 1.97, "Co": 1.45, "Ru": 2.06, "O": -1.18}, "charges_of_unlike_sites_e": {"O1": -1.21, "O2": -1.2, "O3": -1.18, "O4": -1.17, "O5": -1.2, "O6": -1.15}, "mean_basin_volumes_Å3": {"Sr": 15.5, "Bi": 17.2, "Co": 8.9, "Ru": 9.8, "O": 12.1}}, "structure": {"cell": {"a": 5.488, "b": 5.705, "c": 9.631, "beta": 124.61}, "sites": [["Sr", "2a", 0, 0.2108, 0], ["Bi", "2a", 0.4824, 0.3166, 0.4763], ["Co", "2a", 0.2569, 0.2424, 0.7479], ["Ru", "2a", 0.7648, 0.2426, 0.2545], ["O", "2a", 0.0512, 0.4414, 0.2407], ["O", "2a", 0.0944, 0.2307, 0.4972], ["O", "2a", 0.4685, 0.2843, 0.0123], ["O", "2a", 0.5127, 0.0542, 0.2928], ["O", "2a", 0.598, 0.4825, 0.7965], ["O", "2a", 0.9224, 0.0306, 0.7154]], "relaxed_in": "r²SCAN+U (U = 2.3 eV on Co)", "starting_structure": "a calculated one from the Alexandria database"}, "ground_state": {"method": "r²SCAN+U", "program": "our DFT code", "energy_above_hull_meV_per_atom": 7, "magnetic_order": "antiferromagnetic"}, "notes_on_the_results": {"notes": ["The remaining notes are on the crystal's structure and ground state.", "The crystal has moments on Ru, which has no U, and in our tests on such compounds the gap in r²SCAN+U was typically a third of HSE06's."]}, "run_times": {"this_property": ["Our DFT code, r²SCAN+U single point with Bader charges (40 atoms, 80 k-points, spin-polarised): 2.2 min on 16 vCPUs (AMD EPYC)."]}}